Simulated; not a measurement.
{"subject": "GaSb with Zn on 3.12% of the Ga sites (5.5×10²⁰ cm⁻³)", "series": ["Dopants on 3.12% of the Ga sites of GaSb (5.5×10²⁰ cm⁻³)", "Zn on Ga in GaSb"], "host": {"name": "GaSb", "space_group": "F-43m", "conventional_vectors_ang": {"a": [0.0, 0.0, -6.105], "b": [0.0, 6.105, 0.0], "c": [6.105, 0.0, 0.0]}, "about": "Its lattice was relaxed beforehand in our DFT code, with r²SCAN+rVV10.", "conduction_edge_at": "Γ", "valence_edge_at": "Γ"}, "cell": {"about": "One neutral dopant in a periodic cell with the undoped lattice, so the dopants form an ordered array, all of them substitutional, with no pairs, clusters or compensating defects. It doesn't show whether so much can be dissolved, or how much of it would be active in a real sample. In particular, one neutral dopant can't form a negative DX centre by taking another's electron.", "formula": "Ga31Sb32Zn", "nearest_dopants_apart_ang": 12.2, "vectors_ang": [[12.209, 0.0, 0.0], [0.0, 12.209, 0.0], [0.0, 0.0, 12.209]]}, "structure": {"method": "r²SCAN in VASP 6.6.1 (our patched build), on a k-mesh of 3×3×3, through Γ, with our own optimiser. PBEsol first relaxed 6 starts with no symmetry in a cell of 64 atoms: the dopant on its site, with its neighbours moved out or in, with a bond broken in either of two ways, and shaken. r²SCAN then relaxed the lowest few there, each with the symmetry that it nearly had, and the best once more with no symmetry and a bond stretched. A form with less symmetry is taken only if it's lower by about 0.03 eV. In r²SCAN, a dopant whose valence differs from the replaced atom's began with a moment, and unless one is given lost it, or was lower without it. A hybrid's own relaxation, which wasn't run, might trap a carrier that this leaves free.", "site": "Ga site, beside 4 Sb", "point_group": "-43m", "keeps_the_site's_symmetry": true, "dopant's_move_ang": 0.0, "bonds_ang": ["Sb 2.604", "Sb 2.604", "Sb 2.604", "Sb 2.604"], "the_replaced_atom's_bonds_ang": ["Sb 2.643", "Sb 2.643", "Sb 2.643", "Sb 2.643"], "atoms_near_the_dopant_ang": ["Zn 0.000 0.000 0.000", "Sb 1.504 -1.504 -1.504", "Sb 1.504 1.504 1.504", "Sb -1.504 -1.504 1.504", "Sb -1.504 1.504 -1.504"]}, "lattice_strain": {"method": "r²SCAN in VASP 6.6.1 (our patched build): the doped cell's stress, less the undoped cell's and corrected for the plane waves' cutoff and the forces left on its atoms, over the host's stiffness. This is the strain that would free the cell, to first order, averaged over the dopant's orientations. It includes the free carriers' own effect. The bands below are at the undoped lattice, and the gap's further change is the undoped host's under this strain, in r²SCAN.", "known_error": "Against measured lattices, for 17 dopants in Si, Ge, diamond, GaAs, GaSb and two oxides, the median error in the strain over the dopants' density was 0.25 Å³, or 9%, with every sign right, which passed our check. In those oxides, Nb's in SrTiO₃ was 1% too large, and Sn's in In₂O₃ 37% too small. It has no layered host.", "mean_linear_strain_percent": -0.062, "linear_strain_over_the_dopants'_density_ang3": -1.12, "gap's_further_change_eV": 0.014}, "bands": {"method": "Each method is a self-consistent run in VASP 6.6.1 (our patched build) on the structure above, with a Gaussian smearing of 0.08 eV and no spin–orbit coupling. Our own script unfolds its orbitals by projecting them on the host's Bloch states. A doped cell's band edge is where most of the weight of the host's edge state has gone, so the dopant's own states may lie in the gap beyond it. Where the dopant splits degenerate states, an edge or valley is the mean of those that fold onto one k-point of the cell. Changes are from the same cell with no dopant, and an edge's own shift is against the mean potential at the cores of the host's atoms beyond the dopant's neighbours. A share on an atom is that of the weight within all the atoms' spheres. Carriers count as free where over half of their orbital (or 35%, if that gives a whole number of them) lies on the host's few states nearest the edge, or nearly all on its nearest dozen, and the edge itself holds some. Two filled orbitals that share one such state evenly count as one. The plane waves reach 430 eV, with the PAW files Ga_d_GW, Sb_GW and Zn_GW. The undoped host's Fermi surface for that many carriers comes from fine k-meshes of its primitive cell, in the same method, at 0 K, and gives the rigid bands' values. The unfolded band's shift and slope at 4 pairs of k-points then give the values with the dopant, and those with the same carriers in a uniform background in its place. Those points lie away from the array's Bragg planes, on HSE06's surface for the nearest of 0.5, 1, 2 or 3 carriers in the cell. An ordered array also slows an orbital just by mixing in the host's states that it folds nearby, as a random alloy wouldn't. So the slope is divided by that which the same mixture of up to 14 of the nearest would have in the rigid bands. The Fermi level and the edges keep the array's repulsion between those states, except among nearly level ones, whose mean is taken. The optical mass is ne²/ε₀ωp², with ωp unscreened, so a measured plasma edge lies lower by about √ε∞. It has no enhancement by phonons. None of these functionals has the carriers' dynamical screening, which narrows a real doped crystal's gap, and only the hybrid has part of their exchange. The absorption edge is the lowest vertical transition that the carriers don't block, whether or not it's allowed, with no excitons or band tails. The band that holds no carriers is taken to shift as its edge does. The array folds host states near the valence edge onto each other, and the dopant's self-consistent potential mixes them. The scattering potential is the root-mean-square matrix element between those that first become nearly level, about 0.30 eV from the edge and 0.52 Å⁻¹ apart, times the cell's volume. Where a second band is nearly level at the same wavevector, the mean includes the element with it too, which may be zero by symmetry. In the Born approximation the rate of scattering between them goes as its square. It isn't a mobility, and says nothing of scattering between other states. It's left out where the dopant mixes them strongly with further levels.", "known_error": "The masses missed our check against measured plasma energies: for 10 pairs of host and dopant, HSE06's median error was 32%, and the meta-GGAs' 19 to 34%. In HSE06, Mo in In₂O₃ got no mass, and counts as a miss. P in Ge was within 1%, Sn in In₂O₃ about 10% too light, C in GaAs 45% too heavy, and Nb in SrTiO₃ 65% too light. Two labs' masses for Al in ZnO themselves differ by a factor of 1.8. The rise of the absorption edge, or of the Fermi level over the valence edge, missed our check: for 10 donors in oxides and GaN, HSE06's was always above the measured one, by a median of 0.24 eV, or 82%, and the meta-GGAs' by 0.23 to 0.29 eV. It had the right order in 39 of the 41 pairs of one lab's samples that differ by over 0.05 eV. The gap's narrowing by carriers missed our check: for Si in β-Ga₂O₃ and Zn in GaAs, HSE06 gave only about 12% of that inferred from measurements, and the meta-GGAs about 5%. In our tests on F in ZnO and Al in Si, a cutoff of 620 eV with finer grids moved the meta-GGAs' change of gap, Fermi level and mass by at most 1%. For Al in 54 atoms of Si, a finer k-mesh moved HSE06's by 3%, 1% and under 1%. The array's shape matters. For 147 dopants in two shapes of cell, scaled to one concentration, r²SCAN's change of gap differed by a median of 0.012 eV (28% of it), and for one in ten by over 0.04 eV, or more than its own size. Between two shapes of cell, for 120 donors and acceptors in r²SCAN, the dopant's effect on the Fermi level differed by a median of 0.006 eV (2% of its depth), and for one in ten by over 0.04 eV (9%). Its effect on the mass differed by under 4% of the mass for nine in ten. ", "r²SCAN, a meta-GGA": {"k_mesh": "5×5×5, through Γ", "spin": "It was run without spin.", "outcome": "Each dopant gives 1 free hole to the host's valence band, or 5.5×10²⁰ cm⁻³.", "gap_change_eV": 0.002, "conduction_edge": {"shift_eV": 0.068, "weight_kept_percent": 98, "on_the_dopant_percent": 0.4}, "valence_edge": {"shift_eV": 0.066, "weight_kept_percent": 99, "on_the_dopant_percent": 1.1}, "next_valleys": [{"band": "conduction", "at": "L", "from_the_edge_when_undoped_eV": 0.194, "change_eV": -0.017}, {"band": "conduction", "at": "0.81 of the way from Γ to X", "from_the_edge_when_undoped_eV": 0.557, "change_eV": -0.021}], "free_holes": {"with_the_dopant": {"fermi_level_below_the_valence_edge_eV": 0.249, "fermi_level_below_the_conduction_edge_eV": 0.757, "absorption_edge's_rise_eV": 0.458, "optical_mass_in_electron_masses": 0.314, "unscreened_plasma_energy_eV": 1.55}, "undoped_in_a_uniform_background": {"gap_change_eV": 0.001, "fermi_level_below_the_valence_edge_eV": 0.253, "absorption_edge's_rise_eV": 0.461, "optical_mass_in_electron_masses": 0.314, "unscreened_plasma_energy_eV": 1.55}, "undoped_with_rigid_bands": {"fermi_level_below_the_valence_edge_eV": 0.254, "absorption_edge's_rise_eV": 0.461, "optical_mass_in_electron_masses": 0.313, "unscreened_plasma_energy_eV": 1.56, "states_at_the_fermi_level_per_eV_cm3": 3.4e+21}, "rigid_bands'_change_with_spin_orbit_coupling": {"fermi_level's_depth_eV": 0.173, "optical_mass_percent": 29}}, "band_at_the_fermi_surface": {"slope_over_the_undoped_band's": 1.0, "at_each_pair_of_k_points": [1.0, 1.0, 0.99, 0.99], "with_only_the_seven_nearest_put_down_to_the_array": 0.99, "with_the_array's_own_slowing": 0.98, "weight_kept_percent": 97, "on_the_dopant_percent": 1.4, "mostly_in_its_shell": "p", "on_the_replaced_atom_when_undoped_percent": 0.7}, "scattering_potential_for_holes_eV_ang3": 44.0}, "TASK, a meta-GGA made for band gaps": {"k_mesh": "5×5×5, through Γ", "spin": "It was run without spin.", "outcome": "Each dopant gives 1 free hole to the host's valence band, or 5.5×10²⁰ cm⁻³.", "gap_change_eV": 0.003, "conduction_edge": {"shift_eV": 0.078, "weight_kept_percent": 98, "on_the_dopant_percent": 0.4}, "valence_edge": {"shift_eV": 0.075, "weight_kept_percent": 99, "on_the_dopant_percent": 1.2}, "next_valleys": [{"band": "conduction", "at": "L", "from_the_edge_when_undoped_eV": 0.225, "change_eV": -0.02}, {"band": "conduction", "at": "0.81 of the way from Γ to X", "from_the_edge_when_undoped_eV": 0.684, "change_eV": -0.029}], "free_holes": {"with_the_dopant": {"fermi_level_below_the_valence_edge_eV": 0.267, "fermi_level_below_the_conduction_edge_eV": 1.162, "absorption_edge's_rise_eV": 0.473, "optical_mass_in_electron_masses": 0.302, "unscreened_plasma_energy_eV": 1.58}, "undoped_in_a_uniform_background": {"gap_change_eV": 0.001, "fermi_level_below_the_valence_edge_eV": 0.272, "absorption_edge's_rise_eV": 0.476, "optical_mass_in_electron_masses": 0.301, "unscreened_plasma_energy_eV": 1.59}, "undoped_with_rigid_bands": {"fermi_level_below_the_valence_edge_eV": 0.272, "absorption_edge's_rise_eV": 0.476, "optical_mass_in_electron_masses": 0.3, "unscreened_plasma_energy_eV": 1.59, "states_at_the_fermi_level_per_eV_cm3": 3.2e+21}}, "band_at_the_fermi_surface": {"slope_over_the_undoped_band's": 0.99, "at_each_pair_of_k_points": [1.0, 1.0, 0.99, 0.99], "with_only_the_seven_nearest_put_down_to_the_array": 0.99, "with_the_array's_own_slowing": 0.98, "weight_kept_percent": 97, "on_the_dopant_percent": 1.4, "mostly_in_its_shell": "p", "on_the_replaced_atom_when_undoped_percent": 0.7}, "scattering_potential_for_holes_eV_ang3": 50.0}, "LAK, a meta-GGA made for gaps and bonding": {"k_mesh": "5×5×5, through Γ", "spin": "It was run without spin.", "outcome": "Each dopant gives 1 free hole to the host's valence band, or 5.5×10²⁰ cm⁻³.", "gap_change_eV": -0.01, "conduction_edge": {"shift_eV": 0.063, "weight_kept_percent": 97, "on_the_dopant_percent": 0.4, "split_between": [{"shift_eV": 0.044, "weight_percent": 89}, {"shift_eV": 0.255, "weight_percent": 8}]}, "valence_edge": {"shift_eV": 0.073, "weight_kept_percent": 99, "on_the_dopant_percent": 1.2}, "next_valleys": [{"band": "conduction", "at": "L", "from_the_edge_when_undoped_eV": 0.126, "change_eV": -0.013}, {"band": "conduction", "at": "0.81 of the way from Γ to X", "from_the_edge_when_undoped_eV": 0.455, "change_eV": -0.015}], "free_holes": {"with_the_dopant": {"fermi_level_below_the_valence_edge_eV": 0.25, "fermi_level_below_the_conduction_edge_eV": 1.002, "absorption_edge's_rise_eV": 0.438, "optical_mass_in_electron_masses": 0.319, "unscreened_plasma_energy_eV": 1.54}, "undoped_in_a_uniform_background": {"gap_change_eV": -0.005, "fermi_level_below_the_valence_edge_eV": 0.254, "absorption_edge's_rise_eV": 0.447, "optical_mass_in_electron_masses": 0.319, "unscreened_plasma_energy_eV": 1.54}, "undoped_with_rigid_bands": {"fermi_level_below_the_valence_edge_eV": 0.255, "absorption_edge's_rise_eV": 0.453, "optical_mass_in_electron_masses": 0.318, "unscreened_plasma_energy_eV": 1.54, "states_at_the_fermi_level_per_eV_cm3": 3.4e+21}}, "band_at_the_fermi_surface": {"slope_over_the_undoped_band's": 1.0, "at_each_pair_of_k_points": [1.0, 1.0, 1.0, 1.0], "with_only_the_seven_nearest_put_down_to_the_array": 0.99, "with_the_array's_own_slowing": 0.98, "weight_kept_percent": 97, "on_the_dopant_percent": 1.5, "mostly_in_its_shell": "p", "on_the_replaced_atom_when_undoped_percent": 0.8}, "scattering_potential_for_holes_eV_ang3": 48.0}, "no_result": {"HSE06": "It wasn't run in this cell."}}, "run_times": ["PBEsol relaxation of a doped cell in VASP, 6 runs (64 atoms): 142 to 245 s each on 16 vCPUs (AMD EPYC, Intel Xeon).", "r²SCAN relaxation of a doped cell in VASP, 2 runs (64 atoms): 874 to 3,915 s each on 32 vCPUs (Intel Xeon).", "r²SCAN bands of the doped cell in VASP (64 atoms): 982 s on 32 vCPUs (AMD EPYC).", "r²SCAN stress of the doped cell in VASP (64 atoms): 1,499 s on 32 vCPUs (Intel Xeon).", "r²SCAN stress of the undoped cell in VASP (64 atoms): 1,330 s on 32 vCPUs (Intel Xeon).", "r²SCAN bands of the undoped cell in VASP (64 atoms): 1,388 s on 32 vCPUs (AMD EPYC).", "r²SCAN bands of the undoped cell with carriers in a uniform background in VASP (64 atoms): 1,284 s on 32 vCPUs (AMD EPYC).", "TASK bands of the doped cell in VASP (64 atoms): 2,021 s on 32 vCPUs (Intel Xeon).", "TASK bands of the undoped cell in VASP (64 atoms): 1,499 s on 32 vCPUs (AMD EPYC).", "TASK bands of the undoped cell with carriers in a uniform background in VASP (64 atoms): 1,447 s on 32 vCPUs (AMD EPYC).", "LAK bands of the doped cell in VASP (64 atoms): 1,380 s on 32 vCPUs (Intel Xeon).", "LAK bands of the undoped cell in VASP (64 atoms): 1,318 s on 32 vCPUs (Intel Xeon).", "LAK bands of the undoped cell with carriers in a uniform background in VASP (64 atoms): 1,091 s on 32 vCPUs (AMD EPYC)."]}